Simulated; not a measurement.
{"formula": "Ti8C3Sb2N3", "space_group": "P-3m1", "property": "electric field gradients and quadrupole couplings", "method": {"name": "r²SCAN", "program": "dft", "known_error": "In our tests on 74 crystals, 83 quadrupole couplings of various elements lay typically 10% from the measured ones, and within 25% four times in five, though small ones can be far off."}, "notes": ["The gradients are for atoms at rest. Vzz is the tensor's principal value of largest size. A coupling is the size of eQVzz/h, for the isotope's tabulated quadrupole moment Q (Stone, IAEA, INDC(NDS)-0833, 2021). A site's number counts its element's sites in the structure's order.", "Spin–orbit coupling is left out, which can move the gradients at and beside Sb. In our tests it moved some heavy elements' by next to nothing, and Bi's in Bi₂Se₃ by over half."], "structure": {"cell": {"a": 3.118, "c": 23.091}, "sites": [["Ti", "2c", 0, 0, 0.1547], ["Ti", "2c", 0, 0, 0.3503], ["Ti", "2d", "1/3", "2/3", 0.0517], ["Ti", "2d", "1/3", "2/3", 0.4474], ["C", "1a", 0, 0, 0], ["C", "2d", "1/3", "2/3", 0.8908], ["Sb", "2d", "1/3", "2/3", 0.2526], ["N", "1b", 0, 0, 0.5], ["N", "2d", "1/3", "2/3", 0.6038]], "relaxed_in": "r²SCAN", "starting_structure": "a calculated one from the Open Quantum Materials Database"}, "values": {"sites": {"Ti1": {"Vzz_1e21_V_per_m2": 2.84, "asymmetry": 0.0, "isotope": "49Ti", "quadrupole_coupling_size_MHz": 17.0, "highest_NQR_line_MHz": 3.64}, "Ti2": {"Vzz_1e21_V_per_m2": 2.04, "asymmetry": 0.0, "isotope": "49Ti", "quadrupole_coupling_size_MHz": 12.2, "highest_NQR_line_MHz": 2.61}, "Ti3": {"Vzz_1e21_V_per_m2": 0.14, "asymmetry": 0.0, "isotope": "49Ti", "quadrupole_coupling_size_MHz": 0.831, "highest_NQR_line_MHz": 0.178}, "Ti4": {"Vzz_1e21_V_per_m2": 0.52, "asymmetry": 0.0, "isotope": "49Ti", "quadrupole_coupling_size_MHz": 3.08, "highest_NQR_line_MHz": 0.66}, "C1": {"Vzz_1e21_V_per_m2": 0.42, "asymmetry": 0.0}, "C2": {"Vzz_1e21_V_per_m2": 0.38, "asymmetry": 0.0}, "Sb": {"Vzz_1e21_V_per_m2": -24.3, "asymmetry": 0.0, "Vzz_axis": "along c", "isotope": "121Sb", "quadrupole_coupling_size_MHz": 319, "highest_NQR_line_MHz": 95.8}, "N1": {"Vzz_1e21_V_per_m2": -0.82, "asymmetry": 0.0, "isotope": "14N", "quadrupole_coupling_size_MHz": 0.404, "highest_NQR_line_MHz": 0.303}, "N2": {"Vzz_1e21_V_per_m2": -0.09, "asymmetry": 0.0, "isotope": "14N", "quadrupole_coupling_size_MHz": 0.046, "highest_NQR_line_MHz": 0.035}}}, "ground_state": {"method": "r²SCAN", "program": "dft", "energy_above_hull_meV_per_atom": 92, "magnetic_order": "none"}, "notes_on_the_results": {"notes": ["By Löwdin's projections, Sb's p orbital along the axis of Vzz holds 1.39 electrons, and the two across it 1.09 each on average. These counts move charge from anions to cations, so they compare only between sites with like neighbours, and to about 0.03 electron. In our tests such counts followed large changes of a gradient, but not always those of about 10%.", "At Ti1, Ti2, Ti3, Ti4, C1, C2, N1 and N2, a coarser mesh of k-points may change the gradient by up to a quarter, or by 0.04 × 10²¹ V/m² where it is small."]}, "run_times": {"this_property": ["r²SCAN single point with electric field gradients, 2 runs (16 atoms): 11 s (576 k-points) and 16 s (1,089 k-points) on 16 vCPUs (AMD EPYC).", "r²SCAN single point (16 atoms, 576 k-points): 13 s on 16 vCPUs (AMD EPYC).", "Together these used 11 vCPU-minutes."]}}